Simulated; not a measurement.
{"formula": "Sr2Pt4AuSi3", "space_group": "P-4m2", "property": "Mössbauer parameters", "of": {"nucleus": "197Au"}, "method": {"name": "r²SCAN", "program": "dft", "known_error": "Those of linear gold(I) were 11 to 38% too small, and those of square-planar gold(III) up to 1.9 mm/s off, most of all where the measured one is near zero."}, "notes": ["Spin–orbit coupling is left out, which can move the gradients at and beside Pt and Au. In our tests it moved some heavy elements' by next to nothing, and Bi's in Bi₂Se₃ by over half.", "The line was fitted to shifts from −1.47 to +2.45 mm/s, so one outside that range may be further off."], "structure": {"cell": {"a": 4.391, "c": 9.948}, "sites": [["Sr", "2g", 0, 0.5, 0.2543], ["Pt", "1a", 0, 0, 0], ["Pt", "1b", 0.5, 0.5, 0], ["Pt", "2g", 0, 0.5, 0.6495], ["Au", "1c", 0.5, 0.5, 0.5], ["Si", "1d", 0, 0, 0.5], ["Si", "2g", 0, 0.5, 0.8845]], "relaxed_in": "r²SCAN", "starting_structure": "a calculated one from the Alexandria database"}, "values": {"sites": {"Au": {"isomer_shift_mm_per_s": null, "quadrupole_splitting_mm_per_s": 0.79, "Vzz_1e21_V_per_m2": 7.46, "asymmetry": 0, "Vzz_axis": "along c"}}}, "ground_state": {"method": "r²SCAN", "program": "dft", "energy_above_hull_meV_per_atom": 94, "magnetic_order": "none"}, "notes_on_the_results": {"notes": ["The parameters are for atoms at rest. Velocities are for the γ ray of 77.3 keV. The splitting has the sign of eQVzz, for the ground level's tabulated quadrupole moment Q of +547 mb (Stone, IAEA, INDC(NDS)-0833, 2021).", "At Au the isomer shift comes out as +2.62 mm/s.", "By Löwdin's projections in the DFT code, Au's d orbitals hold 9.66 electrons, and dxy + dx²−y² − (dxz + dyz)/2 − dz² is −0.02, with z along the axis of Vzz. These counts move charge from anions to cations, so they compare only between sites with like neighbours, and to about 0.03 electron. A positive imbalance makes Vzz more positive, but uneven p orbitals, which aren't counted, often outweigh it.", "The isomer shift is against a source in Pt, from the density at the nucleus by a straight line that is fitted to the measured shifts of 12 sites. It misses those by nearly a fifth of their range, so the shift isn't given as a value."]}, "run_times": {"this_property": ["r²SCAN single point with electric field gradients (10 atoms, 2,028 k-points): 3.7 min on 4 vCPUs (Intel Xeon).", "r²SCAN single point with electric field gradients on a coarser k-mesh as a check (10 atoms, 968 k-points): 96 s on 4 vCPUs (Intel Xeon).", "r²SCAN single point (10 atoms, 486 k-points): 74 s on 4 vCPUs (Intel Xeon).", "Together these used 26 vCPU-minutes."]}}